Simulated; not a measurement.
{"formula": "KV5Se8", "space_group": "Cm", "property": "dielectric response", "method": {"name": "PBEsol+U (U = 2.4 eV on V) perturbation theory, at 0 K, in its magnetic order", "program": "dft", "known_error": "In our tests of PBEsol on magnetic insulators, nearly all with a U, the electronic permittivity was typically 17% above the measured one (17 crystals, whose mean errors ran from 5 to 40%), and the static one typically 15% off, mostly too high, and at worst by about 43% (19, many measured at room temperature)."}, "notes": ["The remaining notes are on the crystal's structure and ground state.", "r²SCAN can choose the wrong magnetic order, or give one to a crystal that really has none."], "caution": "Some of these results are doubtful; see the notes after them.", "structure": {"cell": {"a": 18.821, "b": 3.675, "c": 8.963, "beta": 105.25}, "sites": [["K", "2a", 0, 0, 0], ["V", "2a", 0.1523, 0, 0.4875], ["V", "2a", 0.2192, 0, 0.8636], ["V", "2a", 0.5132, 0, 0.5004], ["V", "2a", 0.7951, 0, 0.1615], ["V", "2a", 0.8468, 0, 0.5268], ["Se", "2a", 0.0799, 0, 0.6773], ["Se", "2a", 0.2631, 0, 0.3493], ["Se", "2a", 0.3443, 0, 0.0199], ["Se", "2a", 0.4224, 0, 0.6832], ["Se", "2a", 0.5884, 0, 0.3127], ["Se", "2a", 0.6689, 0, 0.999], ["Se", "2a", 0.7409, 0, 0.6658], ["Se", "2a", 0.9305, 0, 0.3495]], "relaxed_in": "r²SCAN", "starting_structure": "a calculated one from the Materials Project"}, "values": {"static_permittivity": null, "electronic_permittivity": null, "ionic_permittivity": null, "refractive_index": null, "principal_refractive_indices": null, "birefringence": null, "reflectance_below_the_gap": null, "electronic_polarisability_Å3_per_formula_unit": null, "static_permittivity_tensor": null, "electronic_permittivity_tensor": null, "born_charges_e": null, "infrared_active_frequencies_cm-1": null, "permittivity_that_each_adds": null, "other_optical_frequencies_cm-1": null, "highest_polar_longitudinal_frequency_cm-1": null}, "ground_state": {"method": "r²SCAN", "program": "dft", "energy_above_hull_meV_per_atom": 0, "magnetic_order": "ferromagnetic", "kind_of_order_is_decided_in_this_method": false}, "notes_on_the_results": {"notes": ["In r²SCAN the gap is under 0.3 eV, so the crystal was relaxed again in PBEsol+U, with a U of 2.4 eV on V. These results are for that crystal, and the structure that is given is the one from which it began. The new cell is 1.8% smaller, with the space group P1, and its gap on the k-mesh is 0.13 eV. Any axes, sites and symmetries in these results are that group's.", "The numbers that follow are only as calculated, and are too unsure to count as results. In PBEsol+U the least direct gap is only 0.19 eV, under our limit of 0.3 eV, below which the response to a field may not be converged.", "The k-mesh may be coarse for the vibrations. It wasn't refined further, since a small error in their forces would change the static permittivity by under 4%.", "Electronic permittivity ε∞, with the ions held: principal values of 16.74, 20.37 and 23.76, with a mean of 20.29. Well below the gap and above the vibrations, the mean gives a refractive index of 4.504, and the birefringence is 0.783. The least direct gap is only 0.19 eV in PBEsol+U, whose gaps are usually too narrow, so the electronic permittivity and the figures that grow with it may be too large. In our tests r²SCAN's ε∞ was 7% above measurement in GaAs, but 29% in Cu₂O, whose band edge has d states.", "Born charges in e, as means over directions, with their range over an element's sites: K +1.59, V −0.52 to +2.80, Se −1.92 to +0.58.", "Static permittivity, with the ions free and the cell held: principal values of 21.5, 25.9 and 36.2, with a mean of 27.8. Of the 7.56 that the ions add to the mean permittivity, 2.00 comes from the vibration at 53 cm⁻¹ (kinetic energy 45% Se, 36% V and 19% K), 0.77 from that at 73 cm⁻¹ (49% Se, 29% K and 22% V) and 0.69 from that at 61 cm⁻¹ (43% Se, 41% K and 17% V). The polar vibrations' mean frequency, weighted by what each adds and taken over inverse squares, is 76 cm⁻¹.", "Optical vibrations at Γ, without the longitudinal shift, run from 53 to 304 cm⁻¹, and number 39. The lowest optical vibration's kinetic energy is 45% Se, 36% V and 19% K, and the highest one's 68% V and 32% Se. With the field that a long polar wave brings, the highest frequency in any direction is 305 cm⁻¹.", "The remaining notes are on the crystal's structure and ground state.", "The crystal's relaxation began in space group C2/m with 14 atoms in the primitive cell, and didn't keep that symmetry.", "The magnetic order is undecided, since an order that lay near or below parallel spins in rougher runs has no final run on this structure.", "Calculated moments can open a gap as narrow as this crystal's in one that is really a metal, as r²SCAN's do in TaSe₂, though a real gap may also be wider."]}, "run_times": {"this_property": ["r²SCAN+U single point, 16 runs (14 atoms, spin-polarised): from 32 s (20 k-points, light settings) to 99 s (36 k-points) on 4 vCPUs (Intel Xeon), summing to 13 min.", "r²SCAN+U single point, 9 runs (14 atoms, spin-polarised): from 16 s (36 k-points) to 59 s (160 k-points) on 16 vCPUs (Intel Xeon), summing to 3.8 min.", "r²SCAN+U search for the lowest filling of the orbitals, 3 runs (14 atoms, spin-polarised, light settings): from 58 s (12 k-points) to 3.8 min (10 k-points) on 4 vCPUs (Intel Xeon), summing to 5.7 min.", "r²SCAN+U relaxation, 4 runs (14 atoms, spin-polarised): from 36 s (72 k-points, 2 steps) to 2.1 min (80 k-points, 11 steps) on 16 vCPUs, summing to 5.3 min.", "PBEsol+U single point, 24 runs (14 atoms, spin-polarised): from 19 s (20 k-points, light settings) to 81 s (36 k-points) on 4 vCPUs (Intel Xeon), summing to 17 min.", "PBEsol+U single point (14 atoms, 160 k-points, spin-polarised): 33 s on 16 vCPUs (AMD EPYC).", "PBEsol+U search for the lowest filling of the orbitals, 3 runs (14 atoms, spin-polarised, light settings): from 43 s (12 k-points) to 4.9 min (10 k-points) on 4 vCPUs (Intel Xeon), summing to 9.4 min.", "PBEsol+U relaxation, 4 runs (14 atoms, spin-polarised): from 28 s (72 k-points, 2 steps) to 86 s (80 k-points, 9 steps) on 16 vCPUs (Intel Xeon), summing to 4.0 min.", "PBEsol+U single point with band energies, 3 runs (14 atoms, 144 k-points, spin-polarised): from 36 s (bands at 61 k-points) to 1.9 min (bands at 250 k-points) on 16 vCPUs, summing to 3.2 min.", "PBEsol+U DFPT Γ-point phonons, permittivity and Born charges with their ground state (14 atoms, 144 k-points, 450-point k-mesh for the density and further k-points of its own for the field's response, spin-polarised): 44 min on 32 vCPUs (Intel Xeon).", "Together these used 31 vCPU-hours."]}}